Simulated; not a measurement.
{"formula": "Ba4As2S", "space_group": "I-42d", "property": "Seebeck coefficient against doping and temperature", "of": {"carriers": "holes"}, "method": {"name": "Boltzmann equation at a constant relaxation time, on r²SCAN's bands with spin–orbit coupling and without rVV10", "program": "The DFT code and BoltzTraP2 26.3.1", "known_error": "In our only tests with gaps over 1 eV in r²SCAN, on three oxides and TiCoSb, whose gaps reach 2.2 eV, it fell short of all 14 measured coefficients, typically by a third."}, "notes": ["BoltzTraP2 interpolated the bands from 80 k-points that symmetry leaves distinct, and misses further points near the edges by about 2 meV.", "Each mass is that of one parabolic band with as many holes and the same conductivity or Seebeck coefficient.", "The values without an axis are for grains of all orientations side by side.", "While one sign of carrier conducts, the coefficient depends on how the relaxation time changes with energy, and not on its length. The second set of values has scattering in proportion to the density of states, which in doped crystals missed measurements by more, nearly always falling short, and sometimes had the wrong sign.", "The highest power factor is sought among the dopings of 10¹⁷ to 10²¹ per cm³ that give the coefficient the carriers' own sign, and leave the Fermi level within 0.5 eV of the gap.", "Doping only moves the Fermi level in the static crystal's bands, which is crude at 10²¹ per cm³. Phonon drag and polarons are left out, and whether the crystal can be so doped or so heated isn't calculated.", "The remaining notes are on the crystal's structure and ground state.", "The gap in r²SCAN+rVV10 is typically 20 to 30% too narrow, by our tests."], "caution": "Some of these results are doubtful; see the notes after them.", "structure": {"cell": {"a": 9.819, "c": 9.806}, "sites": [["Ba", "16e", 0.0692, 0.1837, 0.3083], ["As", "8d", 0.3729, 0.25, 0.125], ["S", "4a", 0, 0, 0]], "relaxed_in": "r²SCAN+rVV10", "starting_structure": "a guess, made by putting other elements into another crystal's structure, and relaxing or resizing it with learned potentials"}, "values": {"net_doping_per_cm3": [1e+18, 1e+19, 1e+20, 1e+21], "seebeck_coefficient_microvolt_per_K": {"300 K": [573, 379, 200, 43], "600 K": [667, 468, 273, 88], "900 K": [706, 514, 317, 126]}, "seebeck_coefficient_with_scattering_by_density_of_states_microvolt_per_K": {"300 K": [419, 229, 92, -8], "600 K": [570, 373, 186, 31], "900 K": [628, 443, 248, 69]}, "seebeck_coefficient_by_axis_microvolt_per_K": {"a": {"300 K": [570, 376, 200, 44], "600 K": [668, 470, 275, 93], "900 K": [711, 518, 321, 132]}, "c": {"300 K": [580, 385, 201, 40], "600 K": [663, 465, 268, 79], "900 K": [697, 506, 308, 113]}}, "conductivity_over_relaxation_time_1e18_per_ohm_m_s": {"300 K": [0.029, 0.29, 2.6, 16], "600 K": [0.018, 0.18, 1.7, 11], "900 K": [0.012, 0.12, 1.1, 8.4]}, "conductivity_over_relaxation_time_by_axis_1e18_per_ohm_m_s": {"a": {"300 K": [0.029, 0.29, 2.6, 16], "600 K": [0.018, 0.18, 1.7, 12], "900 K": [0.012, 0.12, 1.1, 8.7]}, "c": {"300 K": [0.029, 0.29, 2.7, 16], "600 K": [0.018, 0.18, 1.7, 11], "900 K": [0.012, 0.11, 1.1, 8.0]}}, "undoped_seebeck_coefficient_microvolt_per_K": {"900 K": -396}, "undoped_seebeck_coefficient_with_scattering_by_density_of_states_microvolt_per_K": {"900 K": -610}, "undoped_seebeck_coefficient_by_axis_microvolt_per_K": {"a": {"900 K": -374}, "c": {"900 K": -436}}, "undoped_conductivity_over_relaxation_time_1e18_per_ohm_m_s": {"900 K": 0.0015}, "undoped_conductivity_over_relaxation_time_by_axis_1e18_per_ohm_m_s": {"a": {"900 K": 0.0014}, "c": {"900 K": 0.0016}}, "undoped_carriers_of_each_sign_per_cm3": {"900 K": 3.5e+16}, "fermi_level_below_the_valence_band_top_eV": {"300 K": [-0.09, -0.03, 0.04, 0.15], "600 K": [-0.27, -0.15, -0.03, 0.12], "900 K": [-0.48, -0.3, -0.12, 0.08]}, "conductivity_mass_in_electron_masses": {"300 K": [0.97, 0.98, 1.1, 1.8], "600 K": [1.6, 1.6, 1.6, 2.5], "900 K": [2.4, 2.4, 2.5, 3.3]}, "seebeck_mass_in_electron_masses": {"300 K": [1.9, 1.9, 2.1, 1.4], "600 K": [1.9, 1.9, 1.9, 1.6], "900 K": [1.8, 1.8, 1.8, 1.6]}, "highest_power_factor_over_relaxation_time_1e10_W_per_m_K2_s": {"300 K": 11, "600 K": 16, "900 K": 16}, "doping_at_that_power_factor_per_cm3": {"300 K": 2e+20, "600 K": 3e+20, "900 K": 4e+20}, "seebeck_coefficient_at_that_power_factor_microvolt_per_K": {"300 K": 159, "600 K": 188, "900 K": 194}, "gap_of_these_bands_eV": 1.4}, "ground_state": {"method": "r²SCAN+rVV10", "program": "dft", "energy_above_hull_meV_per_atom": 0, "magnetic_order": "none"}, "notes_on_the_results": {"notes": ["The bands have a gap of 1.40 eV, against a gap of 1.46 eV without spin–orbit coupling.", "Within 0.3 eV of their top, the valence bands have maxima at Γ (one valley), at Γ (one valley, 0.09 eV lower), at the zone-boundary point k = (0.5, 0.5, 0) (2 valleys, in one spin–orbit branch, 0.24 eV lower) and at the zone-boundary point k = (1, 0, 0) (one valley, in one spin–orbit branch, 0.29 eV lower). Here k is in the reciprocal axes of the conventional cell. Valleys with a barrier of under 15 meV between them count as one. Where the coupling parts the spins, a valley that is named for a point may lie beside it.", "At 900 K and light doping, the undoped crystal's own electrons and holes shrink the second set's values, which then hang on the gap.", "The undoped values hang on the gap, and the coefficient above all on the assumption that electrons and holes have the same relaxation time. At 900 K they hold only for a perfect crystal, since a real one's defects can outnumber so few carriers. At 300 and 600 K the gap is too wide for the sums to give them."]}, "run_times": {"this_property": ["r²SCAN single point, 2 runs (14 atoms): 18 s (3×3×3 k-mesh) and 38 s (5×5×5 k-mesh) on 4 vCPUs (AMD EPYC).", "r²SCAN single point with band energies (14 atoms, 3×3×3 k-mesh, bands at 38 k-points): 15 s on 16 vCPUs (AMD EPYC).", "r²SCAN single point with band energies (14 atoms, 3×3×3 k-mesh, bands at 12 k-points): 21 s on 4 vCPUs (AMD EPYC).", "r²SCAN+SOC single point with band energies, 3 runs (14 atoms, 3×3×3 k-mesh): from 28 s (bands at 18 k-points) to 82 s (bands at 66 k-points) on 16 vCPUs (AMD EPYC), summing to 2.4 min.", "BoltzTraP2, band interpolation and Boltzmann transport (14 atoms, 32 bands, 80 irreducible k-points): 6 s on 4 vCPUs (Intel Xeon).", "BoltzTraP2, band interpolation and search for valleys (14 atoms, 32 bands, 80 irreducible k-points): 2 s on 4 vCPUs (Intel Xeon).", "Together these used 47 vCPU-minutes."]}}